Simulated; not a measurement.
{"material": "amorphous In₉₄W₆ oxide", "family": "amorphous oxide semiconductors", "design": {"base": "In", "second": "W", "second_percent": 6, "third": null, "third_percent": 0, "fourth": null, "fourth_percent": 0}, "nominal_atomic_percent": {"In": 36.29, "O": 61.39, "W": 2.32}, "method": "One cell of this glass, which learned potentials quenched from the melt and DFT then relaxed. One cell's values scatter about the glass's. Springs kept the hot anions from pairing. So fast a quench leaves more disorder than a real glass has, and the composition may really crystallise or unmix. VASP then calculated the cells in r²SCAN+rVV10 at one k-point, without spin. A cell counts as relaxed if no force is over 0.15 eV/Å. A learned potential proposes how the ions follow a strain or a field, and directions in which it slides are pinned. That can leave one cell's modulus a fifth too high. The moduli are Voigt's averages, an upper bound. Neighbours are counted within 1.32 times the cation's usual distance to its three nearest anions, and their means are over the cations. The mean bond length averages each kind of bond's median. The formation energy is from the elements' crystals and molecules, whose runs had their own cutoff and k-meshes, with no correction. The electrons' responses are plain r²SCAN's. The spectrum is of independent electrons on a finer mesh, with the empty bands raised by HSE06's shift. Tauc's line is fitted where α is 30,000 to 200,000 per cm, and no gap is given where it ends well below the cells' lowest transitions. The index is at 633 nm, from ε∞ in a finite field, with that spectrum's dispersion.", "check_against_measurements": {"summary": "Against measurements on dense films and bulk glasses of oxides and oxynitrides, this method's mean error, and its root-mean-square error in a change, were: density 1% low and 5% (45 cases); Young's modulus 18% low and 21% (29 cases); index 1% high and 3% (34 cases); dielectric constant κ 3% low and 37% (76 cases); Tauc gap 13% low and 23% (31 cases, and 1 with no value). Over amorphous materials of all sorts, they were 1% high and 2% for 50 bond lengths, and 1% high and 13% for 53 coordination numbers. No formation energy or thermal conductivity was compared.", "properties": {"density": {"bar": "met", "least_change_taken_as_resolved": "12%"}, "Young's modulus": {"bar": "missed, with an error in a change of 21% (23% among films), against a bar of 11% and 64% for predicting no change", "least_change_taken_as_resolved": "26%"}, "refractive index": {"bar": "missed, with an error in a change of 4.1% among films, against a bar of 3.5% and 19% for predicting no change", "least_change_taken_as_resolved": "7%"}, "dielectric constant κ": {"bar": "missed, with an error in a change of 37% (45% among films), against a bar of 15% and 90% for predicting no change", "least_change_taken_as_resolved": "57%"}, "mean bond length": {"bar": "missed, with an error in a change of 2.7% among films, against a bar of 2% and 22% for predicting no change", "least_change_taken_as_resolved": "4%"}, "mean coordination number": {"bar": "missed, with an error in a change of 13% (15% among films), against a bar of 10% and 69% for predicting no change", "least_change_taken_as_resolved": "17%"}}}, "atoms_in_the_cell": {"In": 36, "O": 60, "W": 2}, "density_g_per_cm3": 6.858, "youngs_modulus_gpa": 99.701, "mean_coordination": 5.658, "mean_bond_length_angstrom": 2.153, "formation_energy_ev_per_atom": -1.83, "bulk_modulus_gpa": 104.606, "shear_modulus_gpa": 37.17, "failures": [], "structure_from_the_learned_potential": {"cubic_cell_side_angstrom": 11.0, "positions_angstrom": {"In": [[1.314, 3.647, 7.52], [3.721, 5.933, 6.103], [10.912, 2.245, 2.495], [0.491, 9.784, 9.335], [1.673, 8.276, 1.289], [3.284, 0.166, 2.161], [1.04, 2.1, 10.429], [3.923, 8.51, 8.168], [0.559, 10.121, 3.8], [9.356, 4.56, 8.685], [4.278, 2.59, 7.729], [3.52, 5.655, 10.901], [2.0, 0.357, 6.934], [8.414, 0.942, 3.983], [1.679, 5.666, 3.422], [5.169, 0.66, 4.968], [10.779, 5.211, 0.747], [5.805, 3.042, 2.8], [0.591, 7.209, 6.13], [7.308, 5.94, 0.922], [9.581, 9.79, 6.359], [3.491, 8.925, 4.737], [8.825, 7.731, 9.001], [3.847, 0.186, 10.007], [4.78, 6.274, 3.004], [6.045, 5.86, 8.97], [9.609, 7.119, 3.345], [6.529, 10.279, 7.361], [0.987, 6.606, 9.043], [9.611, 1.328, 8.493], [6.584, 8.873, 3.507], [9.869, 4.029, 5.294], [7.234, 6.703, 6.118], [7.106, 3.054, 6.452], [5.784, 8.785, 0.008], [2.495, 2.733, 4.27]], "O": [[1.545, 8.207, 10.275], [3.373, 1.607, 5.877], [7.886, 8.568, 7.191], [7.769, 4.379, 10.319], [10.075, 6.122, 9.959], [9.059, 5.693, 1.88], [7.76, 4.748, 5.447], [10.732, 3.154, 0.672], [2.587, 10.171, 8.64], [10.479, 8.474, 4.856], [5.354, 6.719, 7.175], [3.104, 6.483, 1.778], [7.793, 7.388, 4.304], [5.284, 4.633, 10.603], [0.831, 3.097, 5.607], [1.422, 3.767, 2.772], [9.079, 3.054, 7.128], [7.138, 10.46, 4.781], [8.655, 8.907, 2.313], [10.779, 5.78, 4.614], [9.253, 0.676, 1.934], [9.374, 2.791, 3.722], [4.766, 10.197, 3.523], [6.048, 7.639, 1.805], [2.352, 9.312, 2.905], [7.478, 10.148, 0.42], [10.683, 8.221, 7.904], [10.09, 0.153, 4.825], [4.179, 1.857, 3.201], [1.827, 9.86, 5.548], [3.713, 4.741, 4.288], [4.985, 1.928, 9.659], [0.444, 6.763, 2.075], [10.856, 3.055, 8.956], [4.639, 9.721, 6.461], [4.45, 7.22, 9.841], [9.669, 9.077, 10.423], [6.446, 2.374, 0.918], [10.616, 0.488, 10.279], [5.842, 1.377, 6.889], [1.472, 1.006, 3.194], [0.038, 10.983, 7.584], [7.154, 7.267, 10.273], [6.1, 3.784, 8.221], [5.052, 7.498, 4.598], [2.314, 7.038, 4.867], [2.409, 7.183, 7.505], [5.411, 9.825, 9.127], [6.12, 4.931, 2.313], [0.013, 9.666, 1.659], [1.644, 5.074, 10.382], [2.588, 1.16, 0.377], [8.355, 0.202, 7.326], [0.135, 5.431, 7.428], [6.689, 2.163, 4.435], [3.269, 4.381, 7.417], [7.79, 1.879, 9.564], [2.315, 1.939, 8.48], [8.011, 6.002, 8.0], [4.12, 9.917, 0.633]], "W": [[6.521, 2.911, 10.217], [9.2, 10.056, 0.998]]}}, "structure_relaxed_by_dft": {"cubic_cell_side_angstrom": 10.976, "positions_angstrom": {"In": [[1.312, 3.636, 7.507], [3.721, 5.91, 6.088], [10.874, 2.244, 2.486], [0.481, 9.757, 9.306], [1.715, 8.274, 1.27], [3.273, 0.162, 2.159], [1.041, 2.113, 10.417], [3.913, 8.473, 8.159], [0.549, 10.104, 3.787], [9.321, 4.543, 8.672], [4.274, 2.58, 7.726], [3.509, 5.619, 10.88], [1.995, 0.348, 6.916], [8.393, 0.957, 3.961], [1.678, 5.66, 3.394], [5.16, 0.65, 4.966], [10.758, 5.2, 0.742], [5.765, 3.06, 2.82], [0.597, 7.207, 6.103], [7.3, 5.926, 0.913], [9.542, 9.769, 6.332], [3.493, 8.901, 4.729], [8.795, 7.712, 8.971], [3.814, 0.184, 9.987], [4.784, 6.276, 3.003], [6.037, 5.833, 8.953], [9.601, 7.117, 3.316], [6.507, 10.261, 7.366], [0.977, 6.576, 9.014], [9.592, 1.329, 8.481], [6.602, 8.868, 3.489], [9.847, 4.043, 5.294], [7.199, 6.697, 6.093], [7.097, 3.034, 6.446], [5.765, 8.77, 0.015], [2.485, 2.719, 4.257]], "O": [[1.535, 8.173, 10.24], [3.368, 1.598, 5.866], [7.849, 8.551, 7.168], [7.755, 4.373, 10.293], [10.054, 6.114, 9.937], [9.047, 5.686, 1.87], [7.727, 4.74, 5.439], [10.685, 3.148, 0.665], [2.57, 10.132, 8.621], [10.456, 8.463, 4.827], [5.329, 6.715, 7.177], [3.108, 6.464, 1.773], [7.796, 7.376, 4.29], [5.273, 4.597, 10.586], [0.838, 3.095, 5.59], [1.422, 3.762, 2.747], [9.067, 3.034, 7.108], [7.144, 10.441, 4.773], [8.646, 8.897, 2.296], [10.766, 5.777, 4.591], [9.245, 0.694, 1.933], [9.349, 2.806, 3.724], [4.771, 10.17, 3.509], [6.037, 7.635, 1.805], [2.35, 9.289, 2.913], [7.453, 10.151, 0.429], [10.65, 8.203, 7.868], [10.061, 0.163, 4.816], [4.157, 1.85, 3.185], [1.815, 9.819, 5.54], [3.739, 4.706, 4.276], [4.976, 1.912, 9.658], [0.456, 6.768, 2.047], [10.834, 3.052, 8.941], [4.619, 9.707, 6.453], [4.432, 7.189, 9.836], [9.635, 9.068, 10.374], [6.446, 2.365, 0.955], [10.594, 0.486, 10.275], [5.829, 1.364, 6.89], [1.464, 1.003, 3.184], [0.035, 10.969, 7.563], [7.132, 7.259, 10.248], [6.09, 3.767, 8.209], [5.067, 7.478, 4.615], [2.326, 7.013, 4.847], [2.398, 7.153, 7.483], [5.388, 9.806, 9.122], [6.116, 4.931, 2.305], [0.026, 9.657, 1.633], [1.64, 5.024, 10.343], [2.592, 1.184, 0.393], [8.332, 0.197, 7.332], [0.121, 5.41, 7.392], [6.66, 2.16, 4.434], [3.268, 4.368, 7.402], [7.779, 1.866, 9.563], [2.323, 1.926, 8.475], [7.993, 5.988, 7.969], [4.049, 9.85, 0.628]], "W": [[6.503, 2.896, 10.224], [9.193, 10.055, 0.975]]}}, "run_times": ["melt and quench on the learned potential PET-MAD-S 1.6 (with VASP's single points, to correct its pressure), 4 runs (98 atoms): 4,251 to 7,022 s each on 16 vCPUs (AMD EPYC).", "r²SCAN+rVV10 relaxation in VASP, 6 runs (98 to 102 atoms): 531 to 3,139 s each on 16 vCPUs (AMD EPYC).", "r²SCAN response to a field in VASP, 4 runs (98 to 102 atoms): 1,544 to 3,180 s each on 16 vCPUs (AMD EPYC, Intel Xeon).", "r²SCAN+rVV10 force constants in VASP, 4 runs (98 to 102 atoms): 900 to 1,583 s each on 16 vCPUs (AMD EPYC, Intel Xeon).", "r²SCAN+rVV10 elastic constants in VASP, 6 runs (98 to 102 atoms): 1,394 to 2,948 s each on 16 vCPUs (AMD EPYC, Intel Xeon).", "HSE06 levels in VASP, 4 runs (98 to 102 atoms): 284 to 591 s each on 16 vCPUs (AMD EPYC).", "r²SCAN optical spectrum in VASP, 4 runs (98 to 102 atoms): 2,189 to 2,542 s each on 16 vCPUs (AMD EPYC).", "melt and quench on the learned potential PET-MAD-S 1.6, 2 runs (102 atoms): 2,861 to 2,880 s each on 16 vCPUs (Intel Xeon)."]}